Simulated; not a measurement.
{"formula": "Co2O(PO4)", "space_group": "C2/c", "property": "altermagnetism and spin splitting", "method": {"name": "r²SCAN+U (U = 2.3 eV on Co)", "program": "dft", "known_error": "Its classing of a given order agreed with a second analysis for all 137 antiferromagnets in our tests, and r²SCAN overstated the largest splitting by 40% in the one metal that we set against photoemission (Yang et al., arXiv:2405.12575)."}, "notes": ["These values belong to the calculated collinear order, which may well not be the real one, and another order would have others.", "The remaining notes are on the crystal's structure and ground state.", "In our tests on oxides, the gap in r²SCAN with a U missed measured ones by 0.5 eV on average, and was about as often too wide as too narrow.", "r²SCAN+U can choose the wrong magnetic order, or give one to a crystal that really has none."], "values": {"is_altermagnet": true, "largest_spin_moment_within_a_sphere_μB": 2.93, "wave_type": "d", "mean_splitting_in_the_top_1_eV_of_filled_states_eV": 0.084, "mean_splitting_in_the_bottom_1_eV_of_empty_states_eV": 0.047, "largest_splitting_in_those_filled_states_eV": 0.475, "is_clearly_below_other_sorts_of_order": null, "best_other_order_less_best_altermagnet_meV_per_magnetic_atom": 21}, "structure": {"cell": {"a": 7.55, "b": 7.575, "c": 6.999, "beta": 120.05}, "sites": [["Co", "4a", 0, 0, 0], ["Co", "4c", 0.25, 0.25, 0], ["P", "4e", 0, 0.381, 0.25], ["O", "4e", 0, 0.9049, 0.25], ["O", "8f", 0.0322, 0.2614, 0.0927], ["O", "8f", 0.1878, 0.4978, 0.8664]], "relaxed_in": "r²SCAN+U (U = 2.3 eV on Co)", "starting_structure": "a calculated one from the Materials Project"}, "ground_state": {"method": "r²SCAN+U", "program": "dft", "energy_above_hull_meV_per_atom": 20, "magnetic_order": "antiferromagnetic", "kind_of_order_is_decided_in_this_method": false}, "notes_on_the_results": {"notes": ["In the calculated order, spins are parallel out to 2.67 Å, and opposed in all of the Co1–Co1 pairs at 3.50 Å and in all of the Co1–Co2 pairs at 3.57 Å. An element's sites are numbered as they come in the structure. The real crystal's pattern can be another.", "It is an altermagnet, of d-wave type. No translation or inversion takes one spin's atoms to the other's, but a twofold rotation does. So the two spins' bands are split, with a sign that changes across two surfaces through Γ. Of the orders that were searched, the best that isn't an altermagnet lies 92 meV per Co higher. That compares the best order of each sort on the structure and k-points of the search's rougher runs, and so leaves out what each gains by relaxing. An order that alternates from cell to cell is no altermagnet. For each of the 5 distinct ways to double the cell, the one that is most like this order was also run, with no atom moved from this order's own relaxed structure. The lowest of those, which alternates across the (110) planes, lies 21 meV per Co higher. The energy that is given for the best other order counts the lowest of the doubled cells too.", "The splittings leave out spin–orbit coupling, and are between each band and the same band of the other spin at its k-point. A mean splitting is over a mesh of 1,009 k-points that is skewed to keep off the planes where symmetry allows no splitting. The largest splitting found in the top 1 eV of the filled states is 0.48 eV, between −0.48 and 0.00 eV from the valence top, at the zone-boundary point k = (0.5, 0.5, −0.5). Bands are paired in order of energy, which understates a splitting where they cross. Here k is in the reciprocal axes of the conventional cell."]}, "run_times": {"this_property": ["r²SCAN+U single point with band energies (16 atoms, 243 k-points, bands at 504 k-points, spin-polarised): 62 s on 16 vCPUs (AMD EPYC).", "r²SCAN+U single point, 6 runs (spin-polarised): from 13 s (16 atoms, 128 k-points) to 49 s (32 atoms, 64 k-points) on 16 vCPUs, summing to 3.4 min.", "Together these used 70 vCPU-minutes."]}}